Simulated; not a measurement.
{"formula": "RuSbS", "space_group": "P2_1/c", "property": "Mössbauer parameters", "of": {"nucleus": "121Sb"}, "method": {"name": "r²SCAN", "program": "dft", "known_error": "In our tests its isomer shifts missed 16 measured ones by 0.5 mm/s on average, and its quadrupole couplings missed 83 measured ones of various elements, three of them Sb's, by 10% in the median."}, "notes": ["The parameters are for atoms at rest. The coupling is eQVzz, for a tabulated quadrupole moment Q of −543 mb (Stone, IAEA, INDC(NDS)-0833, 2021).", "The isomer shift is against InSb, from the density at the nucleus by a straight line that is fitted to measured shifts. In our tests that line put InSb itself at +0.47 mm/s, and not at zero. How well it ranks similar crystals hasn't been tested.", "Spin–orbit coupling is left out, which can move the gradients at and beside Sb. In our tests it moved some heavy elements' by next to nothing, and Bi's in Bi₂Se₃ by over half."], "caution": "The crystal's structure or ground state is in some doubt; see the notes after the results.", "values": {"sites": {"Sb": {"isomer_shift_mm_per_s": -0.36, "quadrupole_coupling_mm_per_s": -16.87, "Vzz_1e21_V_per_m2": 38.5, "asymmetry": 0.16, "Vzz_axis": "towards a neighbouring S"}}}, "structure": {"cell": {"a": 6.22, "b": 6.159, "c": 6.232, "beta": 111.59}, "sites": [["Ru", "4e", 0.2041, 0.0124, 0.1974], ["Sb", "4e", 0.3505, 0.6288, 0.1291], ["S", "4e", 0.1471, 0.1322, 0.8203]], "relaxed_in": "r²SCAN", "starting_structure": "a calculated one from the Materials Project"}, "ground_state": {"method": "r²SCAN", "program": "dft", "energy_above_hull_meV_per_atom": 0, "magnetic_order": "none"}, "notes_on_the_results": {"notes": ["By Löwdin's projections, Sb's valence shell holds 1.64 s and 3.09 p electrons, of which the p orbital along the axis of Vzz holds 0.80 electrons, and the two across it 1.15 each on average. These counts move charge from anions to cations, so they compare only between sites with like neighbours, and to about 0.03 electron. They can explain a change of tens of percent in a gradient, but no smaller one. In a few test crystals an s electron was worth about −19 mm/s of shift, and a p electron +1.", "The remaining notes are on the crystal's structure and ground state.", "Without spin–orbit coupling, a narrow gap in r²SCAN of a compound of Sb, Te, Hg or Tl can be too wide as well as too narrow."]}, "run_times": {"this_property": ["r²SCAN single point with electric field gradients (12 atoms, 180 k-points): 13 s on 4 vCPUs (AMD EPYC).", "r²SCAN single point (12 atoms, 180 k-points): 21 s on 4 vCPUs (AMD EPYC).", "Together these used 2.3 vCPU-minutes."]}}